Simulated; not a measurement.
{"formula": "In1.25Sc0.75O3", "space_group": "Ia-3", "property": "random alloy", "of": {"alloy": "(In1-xScx)2O3", "x": 0.375}, "method": {"name": "r²SCAN on a special quasirandom cell of 120 atoms, at 0 K and without the entropy of mixing; the gap is HSE06's without spin–orbit coupling, self-consistent on one k-point, plus what a dense mesh adds in the end members, and with degenerate band edges averaged", "program": "The DFT code, and icet 4.0 for the arrangement", "known_error": "In our tests on 31 oxides and halides of Zn, Cd, Ga, In, Ge, Sn or Sb, HSE06's gap was nearly always narrower than the measured one, by 0.55 eV on average; in 15 alloys, mostly of tetrahedral semiconductors, its bowing was 0.2 eV off on average."}, "notes": ["The distances are means over each shared site's 6 nearest atoms.", "Sc is spread evenly over 2 kinds of site, though real atoms may prefer one.", "The formation energy is relative to hcp Sc (ferromagnetic in r²SCAN, unlike the real metal; the moments lower it by about 40 meV per atom), tetragonal In and O₂ molecules.", "Our list of phases has no other structure of this formula, so none was compared.", "Coordinates of k are in the reciprocal axes of the conventional cell."], "caution": "Some of these results are doubtful; see the notes after them.", "structure": {"cell": {"a": 10.045}, "sites": [[{"In": 0.625, "Sc": 0.375}, "8a", 0, 0, 0], [{"In": 0.625, "Sc": 0.375}, "24d", 0.2838, 0, 0.25], ["O", "48e", 0.0957, 0.1414, 0.6314]], "relaxed_in": "r²SCAN", "starting_structure": "one between the relaxed In2O3 and Sc2O3, both begun in the structure of In2O3, which is a measured one from the Crystallography Open Database"}, "values": {"band_gap_eV": 3.78, "band_gap_with_spin_orbit_eV": 3.78, "gap_type": null, "valence_top_at": "near k = (0.13, 0, 0)", "conduction_bottom_at": "Γ", "least_direct_gap_eV": 3.8, "bowing_at_this_x_eV": -0.09, "end_members_gaps_in_this_structure_eV": {"In2O3": 2.6, "Sc2O3": 5.69}, "mixing_energy_meV_per_atom": 23.0, "interaction_parameter_eV_per_shared_site": 0.245, "formation_energy_eV_per_atom": -2.58, "density_g_per_cm3": 5.9, "volume_Å3_per_atom": 12.67, "volume_above_vegards_law_percent": 0.2, "mean_nearest_neighbour_distances_Å": {"In–O": 2.18, "Sc–O": 2.13}}, "ground_state": {"method": "r²SCAN", "program": "dft", "energy_above_hull_meV_per_atom": 23}, "notes_on_the_results": {"notes": ["The direct and indirect gaps are too close to tell which is the smaller.", "The structure is the supercell's average, in In2O3's symmetry, and the atoms lie up to 0.09 Å from its sites. A learned potential took the relaxation's first steps, and DFT finished it."]}, "run_times": {"this_property": ["The learned potential PET-MAD, first guess at the structure, which DFT may not use, 2 runs (40 atoms): 12 to 16 s each on 4 vCPUs (Intel Xeon).", "r²SCAN single point, 4 runs (40 atoms): from 11 s (24 k-points) to 43 s (3×3×3 k-mesh, spin-polarised) on 4 vCPUs, summing to 1.8 min.", "r²SCAN single point (40 atoms, 5×5×5 k-mesh): 3 s on one H100 GPU.", "r²SCAN single point, 2 runs (40 atoms): 9 s (5×5×5 k-mesh) and 25 s (3×3×3 k-mesh, spin-polarised) on 16 vCPUs.", "r²SCAN relaxation (40 atoms, 3×3×3 k-mesh, 6 steps): 6 s on one H100 GPU.", "r²SCAN relaxation, 4 runs: from 10 s (40 atoms, 3×3×3 k-mesh, 2 steps) to 5.0 min (120 atoms, 2×2×2 k-mesh, 5 steps) on 16 vCPUs (AMD EPYC), summing to 5.8 min.", "r²SCAN single point with band energies (40 atoms, 3×3×3 k-mesh, bands at 25 k-points): 3 s on one H100 GPU.", "r²SCAN single point with band energies, 4 runs (40 atoms): from 10 s (3×3×3 k-mesh, bands at 2 k-points) to 2.5 min (3 k-points, bands at 3 k-points) on 4 vCPUs, summing to 3.6 min.", "r²SCAN single point with band energies, 2 runs: 13 s (40 atoms, 3×3×3 k-mesh, bands at 25 k-points) and 6.9 min (120 atoms, 1 k-point, bands at 14 k-points) on 16 vCPUs.", "The learned potential PET-MAD, relaxations of the shaken end members, with the choice of their supercell (120 atoms): 47 s on 4 vCPUs (Intel Xeon).", "HSE06 single point with band energies (40 atoms, 3×3×3 k-mesh, bands at 3 k-points): 6.0 min on 32 vCPUs (Intel Xeon).", "HSE06 single point with band energies, 3 runs (40 atoms, bands at 3 k-points): from 1.7 min (3 k-points) to 2.5 min (3×3×3 k-mesh) on 16 vCPUs (Intel Xeon), summing to 6.1 min.", "icet and the learned potential PET-MAD, search for a special quasirandom structure, and its relaxation to start DFT from (120 atoms): 60 s on 4 vCPUs (Intel Xeon).", "r²SCAN+SOC single point with band energies, 2 runs (40 atoms, 3 k-points, bands at 3 k-points): 5.1 to 5.8 min each on 4 vCPUs (Intel Xeon).", "HSE06 single point with unfolded bands, 2 runs (120 atoms, 1 k-point): 23 min (bands at 2 k-points) and 44 min (bands at 1 k-point) on 16 vCPUs (Intel Xeon).", "Together these used 28 vCPU-hours and 11 s of an H100.", "Its runs, timed or not, include those on its pure end members."]}}